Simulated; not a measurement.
{"formula": "Pd2PtGe2", "space_group": "Cmc2_1", "property": "electric field gradients and quadrupole couplings", "method": {"name": "r²SCAN", "program": "our DFT code", "known_error": "These runs use's own PAW data, which differ from the ground state's."}, "notes": ["The gradients are for atoms at rest. Vzz is the tensor's principal value of largest size. A coupling is the size of eQVzz/h, for the isotope's tabulated quadrupole moment Q (Stone, IAEA, INDC(NDS)-0833, 2021). A site's number counts its element's sites in the structure's order.", "Spin–orbit coupling is left out, which can move the gradients at and beside Pt. In our tests it moved some heavy elements' by next to nothing, and Bi's in Bi₂Se₃ by over half.", "We haven't compared a gradient at Pt with measurement, so the known error doesn't cover it."], "caution": "Some of these results are doubtful; see the notes after them.", "structure": {"cell": {"a": 3.773, "b": 13.887, "c": 6.098}, "sites": [["Pd", "4a", 0, 0.0362, 0], ["Pd", "4a", 0, 0.1581, 0.3664], ["Pt", "4a", 0, 0.353, 0.2277], ["Ge", "4a", 0, 0.2161, 0.9531], ["Ge", "4a", 0, 0.4596, 0.7879]], "relaxed_in": "r²SCAN", "starting_structure": "a calculated one from the Alexandria database"}, "values": {"sites": {"Pd1": {"Vzz_1e21_V_per_m2": -4.35, "asymmetry": 0.92, "isotope": "105Pd", "quadrupole_coupling_size_MHz": 69.4, "highest_NQR_line_MHz": 18.6}, "Pd2": {"Vzz_1e21_V_per_m2": 4.81, "asymmetry": 0.73, "isotope": "105Pd", "quadrupole_coupling_size_MHz": 76.8, "highest_NQR_line_MHz": 21.2}, "Pt": {"Vzz_1e21_V_per_m2": 8.09, "asymmetry": 0.46, "Vzz_axis": "along a"}, "Ge1": {"Vzz_1e21_V_per_m2": -5.87, "asymmetry": 0.89, "isotope": "73Ge", "quadrupole_coupling_size_MHz": 27.8, "highest_NQR_line_MHz": 4.32}, "Ge2": {"Vzz_1e21_V_per_m2": 9.15, "asymmetry": 0.77, "isotope": "73Ge", "quadrupole_coupling_size_MHz": 43.3, "highest_NQR_line_MHz": 6.86}}}, "ground_state": {"method": "r²SCAN", "program": "our DFT code", "energy_above_hull_meV_per_atom": 94, "magnetic_order": "none"}, "notes_on_the_results": {"notes": ["By Löwdin's projections in our DFT code, Pt's d orbitals hold 9.03 electrons, and dxy + dx²−y² − (dxz + dyz)/2 − dz² is −0.04, with z along the axis of Vzz. These counts move charge from anions to cations, so they compare only between sites with like neighbours, and to about 0.03 electron. A positive imbalance makes Vzz more positive, but uneven p orbitals, which aren't counted, often outweigh it.", "The gradient at Pd1, Pd2 and Pt is what is left of large parts that cancel. In our repeats of gradients over 0.3 × 10²¹ V/m² that passed our other checks, our DFT code's and VASP's sizes differed by over a quarter at 3 of 36 sites of Pd.", "At Pd1, Pd2, Ge1 and Ge2, a coarser mesh of k-points may change the gradient by up to a quarter, or by 0.04 × 10²¹ V/m² where it is small.", "Where the asymmetry is near 1, Vzz's sign and axis say little."]}, "run_times": {"this_property": ["Our DFT code, r²SCAN single point with electric field gradients (10 atoms, 2,520 k-points): 63 s on 16 vCPUs (Intel Xeon).", "Our DFT code, r²SCAN single point with electric field gradients on a coarser k-mesh as a check (10 atoms, 1,344 k-points): 2.5 min on 4 vCPUs (Intel Xeon).", "Our DFT code, r²SCAN single point (10 atoms, 600 k-points): 48 s on 4 vCPUs (AMD EPYC).", "Together these used 30 vCPU-minutes."]}}